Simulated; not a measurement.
{"step": "cyclo[CH(O)CHCHCHCH]* → (Cp)* + O*", "abbreviations": {"Cp": "cyclopentadienyl, C5H5"}, "face": "Mo(321)", "about": "Part of a network of reactions for the thermal atomic layer deposition of Mo on itself. The slab was cut from the crystal at rev-vdW-DF2's lattice (a = 3.149 Å), and is 8.2 Å thick, with its lowest 45% of atoms held. It has narrow (110) terraces, between close-packed steps. In rev-vdW-DF2's tests of this slab with Cl, CO and an adatom, a finer k-mesh than the energies' moved an energy of adsorption by up to 0.02 eV (0.9%), a wider cell (where the site was the same) by 0.010 eV (0.5%), and more held layers by 0.007 eV (0.4%), where the percentages are of those energies' mean size.", "method": "Plane-wave PAW DFT in our DFT code. rev-vdW-DF2 made the structures and vibrations, from starts that learned potentials proposed, and r²SCAN+rVV10, optB88-vdW and RPBE are single points on those structures. optB88-vdW is close kin to rev-vdW-DF2, so their agreement shows little, and RPBE has no dispersion, so it binds large fragments too weakly. A star marks what is adsorbed. Each fragment is alone in its cell on a clean face, where a film that grows is crowded and rough. Energies are electronic, with no zero-point energy unless they say so. The slab is Mo66, with its lowest 30 atoms held, in a cell of 1.11 nm² by 25 Å, with a dipole correction. Its k-mesh is 2×2 shifted for structures and 3×3 for energies, which are extrapolated from a Gaussian smearing of 0.2 eV. Each energy had a search for lower electronic states. rev-vdW-DF2's also tested for a magnet, and the other methods have spin only where it found one. Wavenumbers are with the slab held still, so by the reduced mass the stretch of a bond to one of its atoms is too low, by up to about half where that atom is much the lighter. Reactants and products are each at their lowest found, and apart, from runs that aren't among those timed here. Atoms count as bonded within 1.22 times the sum of their covalent radii plus 0.1 Å, and hollows of different stacking aren't told apart.", "search": "The learned potential PET-MAD began 18 scans and 40 guesses with the bonds half made, and refined the lowest, which it also tried at 24 other places. Another learned potential climbed from 32 copies of the lowest tops. DFT tried 4 of the lowest paths, and a lower one may exist. Moves between sites and conformers are taken to be faster than the step. One calculator jumped between all these structures, which is the likely cause of any warning on its trajectory's energy.", "known_errors": ["Against 15 barriers of small molecules on Ru, Rh, Ir and NiAl, derived from measurements (three are those of functionals that match molecular beams, one of them RPBE), the mean absolute error was 0.41 eV (46% of the mean size) in rev-vdW-DF2, 0.50 (55%) in r²SCAN+rVV10, 0.35 (39%) in optB88-vdW and 0.16 (18%) in RPBE. On average rev-vdW-DF2 put the 7 from the gas 0.56 eV (77%) too low, the 5 splittings on the surface 0.29 eV (31%) too low and the 3 recombinations 0.28 eV (22%) too high. In rev-vdW-DF2, 29 differences between them of over 0.2 eV (0.87 on average) were 58% off, and 86% had the right sign. So rev-vdW-DF2 missed our pass mark (0.2 eV and 25%, with differences under 50% off and 85% right in sign). RPBE met it. Trends between faces are barely tested. No measured case had a halogen, a precursor or a large ligand, or was on Mo or a silicide.", "A random 162 steps were searched again on PET-MAD alone, about three times as hard and from another seed. In rev-vdW-DF2 its top was over 0.1 eV lower (about 14% of a typical barrier) in 24, and that much higher in 11. Only 10 of the lower ones were converged saddles that lead to the products, and those were at most 0.5 eV lower.", "As a test of the program alone, VASP made r²SCAN+rVV10 single points on the same structures for 1099 steps of smaller fragments without spin. Its barriers differed from our DFT code's by a mean 0.004 eV (0.6% of their mean size), and by at most 0.03."], "outcome": "The top is a saddle that was converged on DFT's forces, with a negative curvature along its mode. DFT relaxations from its two sides gave the structures before and after it. Those could stop at 0.05 eV/Å, so either may be a shelf and no true minimum.", "top_above_the_reactants_eV": {"rev-vdW-DF2": 0.25, "r²SCAN+rVV10": 0.31, "optB88-vdW": 0.23, "RPBE": 0.25, "range": "0.08 eV, 31% of their mean size (0.08 eV without RPBE)"}, "reaction_energy_eV": {"rev-vdW-DF2": -1.87, "r²SCAN+rVV10": -2.01, "optB88-vdW": -1.93, "RPBE": -2.06, "range": "0.19 eV, 10% of their mean size (0.14 eV without RPBE)", "signs": "agree"}, "rates": {"about": "By transition-state theory, at kT/h over the highest in free energy of the top and the two sides, with no tunnelling, diffusion or count of equivalent paths. Where two fragments meet, a constant is per site, and is to be multiplied by both coverages. The adsorbate's atoms vibrate harmonically on a rigid slab, with imaginary modes and those under 50 cm⁻¹ raised to that, which understates the entropy of what is loosely bound.", "°C": [200, 300, 400], "forward": {"rev-vdW-DF2_zero_point_change_to_the_top_eV": -0.04, "rev-vdW-DF2_prefactor_over_the_top_at_300_°C_per_s": "1.2e+13", "log10_rate_constant_per_s": {"rev-vdW-DF2": [10.8, 11.3, 11.6], "r²SCAN+rVV10": [10.2, 10.7, 11.1], "optB88-vdW": [11.0, 11.4, 11.7], "RPBE": [10.8, 11.3, 11.6], "range": [0.8, 0.7, 0.6], "range_without_RPBE": [0.8, 0.7, 0.6]}}, "backward": {"rev-vdW-DF2_zero_point_change_to_the_top_eV": -0.06, "rev-vdW-DF2_prefactor_over_the_top_at_300_°C_per_s": "9.7e+11", "log10_rate_constant_per_s": {"rev-vdW-DF2": [-10.0, -6.1, -3.4], "r²SCAN+rVV10": [-12.2, -7.9, -5.0], "optB88-vdW": [-10.4, -6.5, -3.7], "RPBE": [-12.0, -7.8, -4.9], "range": [2.2, 1.8, 1.6], "range_without_RPBE": [2.2, 1.8, 1.6]}}}, "in_rev-vdW-DF2": {"apart": {"cyclo[CH(O)CHCHCHCH]*": "O to 2 Mo; C to 1 Mo (×2); C to 2 Mo (×3)", "(Cp)*": "C to 1 Mo (×4); C to 2 Mo", "O*": "O to 3 Mo"}, "along_the_path": {"before": {"eV_against_the_top_on_the_structures_mesh": -0.24, "parting_O1–C2_Å": 1.47, "bonded": "O to 2 Mo; C to 1 Mo (×2); C to 2 Mo (×3)"}, "top": {"eV_against_the_top_on_the_structures_mesh": 0.0, "parting_O1–C2_Å": 1.81, "bonded": "O to 2 Mo; C to 1 Mo (×2); C to 2 Mo (×3)"}, "after": {"eV_against_the_top_on_the_structures_mesh": -1.43, "parting_O1–C2_Å": 2.94, "bonded": "O to 2 Mo; C to 2 Mo (×2); C to 1 Mo (×3)"}}, "at_the_top": {"bonds_to_the_slab_Å": {"O1–Mo(s)": [2.01, 2.03], "C2–Mo(s)": [2.49], "C4–Mo(s)": [2.38, 2.44], "C6–Mo(s)": [2.31, 2.46], "C8–Mo(s)": [2.36, 2.5], "C10–Mo(s)": [2.27]}, "own_bonds_Å": {"C2–C4": 1.51, "C4–C6": 1.5, "C6–C8": 1.49, "C2–C10": 1.47, "C8–C10": 1.47}, "bader_charge_e": -1.67, "bader_charges_e": {"O1": -0.96, "C2": 0.13, "C4": -0.32, "C6": -0.28, "C8": -0.25, "C10": -0.21}, "work_function_eV": {"clean": 4.45, "with_it": 4.03}, "d_band_centre_of_the_bonded_atoms_when_clean_eV": -0.17, "largest_move_of_a_slab_atom_Å": 0.17, "wavenumbers_cm-1": "462i 132 160 195 276 317 361 375 481 517 583 677 694 758 768 835 858 878 906 920 1007 1029 1092 1164 1204 1219 1284 1293 3007 3025 3034 3039 3054", "structure_Å": "O1 0.00 0.00 1.53; C2 -1.64 -0.15 2.27; H3 -1.18 -0.23 3.25; C4 -2.45 1.09 1.99; H5 -2.38 1.87 2.75; C6 -3.80 0.62 1.53; H7 -4.69 0.97 2.07; C8 -3.70 -0.85 1.29; H9 -4.56 -1.48 1.49; C10 -2.35 -1.30 1.68; H11 -2.22 -2.29 2.14; Mo(s) -1.09 0.85 0.05; Mo(s) 0.83 -1.12 0.08; Mo(s) -3.14 2.55 0.15; Mo(s) -4.08 0.29 -0.74; Mo(s) -2.21 -1.60 -0.57"}}, "run_times": ["a search for a fragment's poses with the learned potential PET-MAD (77 atoms): 507 s on 16 vCPUs (AMD EPYC).", "a search for a step's saddles with the learned potential PET-MAD (77 atoms): 512 s on 16 vCPUs (AMD EPYC).", "rev-vdW-DF2 search for a saddle and its ends in our DFT code, with the learned potential PET-MAD choosing the steps, 2 runs (77 atoms): 1,034 to 1,269 s each on 16 vCPUs (AMD EPYC, Intel Xeon).", "rev-vdW-DF2 relaxation of a slab in our DFT code (66 atoms): 29 s on 16 vCPUs (AMD EPYC).", "rev-vdW-DF2 single point on a slab in our DFT code, with a search for lower electronic states, 3 runs (66 to 77 atoms): 16 to 300 s each on 16 vCPUs (AMD EPYC).", "r²SCAN+rVV10 single point on a slab in our DFT code, with a search for lower electronic states, 2 runs (66 to 77 atoms): 117 to 183 s each on 16 vCPUs (AMD EPYC).", "optB88-vdW single point on a slab in our DFT code, with a search for lower electronic states, 2 runs (66 to 77 atoms): 36 to 78 s each on 16 vCPUs (AMD EPYC, Intel Xeon).", "RPBE single point on a slab in our DFT code, with a search for lower electronic states, 2 runs (66 to 77 atoms): 34 to 43 s each on 16 vCPUs (AMD EPYC).", "searches for saddles and their ends with a learned potential, and not DFT (77 atoms): 20 s on one shared H100.", "rev-vdW-DF2 force constants of an adsorbate by finite differences in our DFT code, 2 runs (77 atoms): 696 to 852 s each on 16 vCPUs (AMD EPYC, Intel Xeon)."]}